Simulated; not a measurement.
{"formula": "FeRuPt6", "space_group": "C2/m", "property": "magnetocrystalline anisotropy and orbital moments", "method": {"name": "r²SCAN with spin–orbit coupling, in the projected form, by second variation, summed by tetrahedra, without the spins' canting", "program": "dft", "known_error": "On 20 ferromagnetic metals in our tests, given their measured structures and orders, it had the measured easy direction for 16 and the anisotropy constant within a factor of two for 10, but another order can reverse its sign. r²SCAN has no unique form for spins that can tilt. On 60 random magnets with small cells, in the DFT code but with smearing, older PAW data and coarser k-meshes, the spin–orbit part in its multicollinear form, which we trust less, differed from the projected form's by a median of 21%, and had the other sign for 6."}, "notes": ["With so heavy an element, second variation can be a third off a self-consistent result.", "The anisotropy is for 0 K, and includes the dipolar energy. We haven't tested the orbital moments against measurements.", "An element's sites are numbered as they come in the structure.", "The remaining notes are on the crystal's structure and ground state.", "r²SCAN puts the magnetic metals Cr, Fe and Co too low in energy beside many of their compounds, so one that has been made can seem unstable, most of all where that element is among its competing phases.", "The magnetic orders were compared without spin–orbit coupling, which is strong on Ru, and can change which is lowest.", "r²SCAN can give a metal moments that are too large, or that the real one lacks, and can choose the wrong order."], "values": {"anisotropy_constant_MJ_per_m3": 2.13, "anisotropy_energy_meV_per_magnetic_atom": 0.79, "easy_axis": "[1 0.92 0.50]", "hard_axis": "[−0.23 1 0.13]", "direction_is_clear_of_the_k_point_error": true, "orbital_moments_μB": {"spins along [1 0.92 0.50]": {"Fe": 0.078, "Ru": 0.049, "Pt1": -0.003, "Pt2": 0.003}, "spins along [0.17 −0.72 1]": {"Fe": 0.053, "Ru": 0.066, "Pt1": 0.008, "Pt2": 0.014}}}, "structure": {"cell": {"a": 8.76, "b": 3.895, "c": 7.747, "beta": 116.26}, "sites": [["Fe", "2a", 0, 0, 0], ["Ru", "2c", 0, 0, 0.5], ["Pt", "4i", 0.2486, 0, 0.3734], ["Pt", "4i", 0.2467, 0, 0.8742], ["Pt", "4i", 0.4998, 0, 0.7546]], "relaxed_in": "r²SCAN", "starting_structure": "a calculated one from the Alexandria database"}, "ground_state": {"method": "r²SCAN", "program": "dft", "energy_above_hull_meV_per_atom": 63, "magnetic_order": "antiferromagnetic"}, "notes_on_the_results": {"notes": ["In the calculated order, spins are parallel out to 3.87 Å, and opposed in all of the Fe–Fe pairs at 3.90 Å and in all of the Ru–Ru pairs at 3.90 Å. The real crystal's pattern can be another.", "Spin–orbit coupling is added to the collinear state by second variation. In r²SCAN the spin moments within atomic spheres are Fe ±3.52, Ru ±1.29, Pt1 ±0.05, Pt2 ±0.06 μB. The magnetic atoms are taken to be those of Fe and Ru.", "The easiest direction is [1 0.92 0.50]. Spins along [0.17 −0.72 1] cost 0.79 meV per magnetic atom more, and along [−0.23 1 0.13], the hardest, 2.59. The barrier between the first two is K = 2.13 MJ/m³, to within about 0.10 from the k-points and how they are summed. The order has less symmetry than the crystal, and this is for the domain whose spins are reversed by the shortest step along [110] and kept by that along [1 −1 0].", "In meV per magnetic atom, the energy along [0.17 −0.72 1] less that along [1 0.92 0.50] is made of +0.73 from spin–orbit coupling in second variation with smearing, +0.07 from removing the smearing and −0.01 from the dipolar fields between the atoms (without a sample's shape). Half the change in each element's spin–orbit energy is Fe +0.16, Ru −0.12, Pt +0.43. That splits what two elements cause together equally between them, and would add up to the first part if second order were exact. Here the shares add up to +0.47, which is far from it, so they are at best a rough guide to which element causes the anisotropy.", "Orbital moments are means over a site's atoms, projected on orthogonalised (Löwdin) atomic orbitals, in second variation, and positive where parallel to the atom's spin.", "The dipolar part is summed over the spin density of the run without spin–orbit coupling. It leaves out each atom's field on itself, taking an atom to be all the points that lie nearest to it.", "In its projected form, r²SCAN sees the spin density only along the direction that is being tested, so a tilt of the spins away from that direction has no exchange field. Symmetry lets the spins cant when they lie along some of these directions. The projected form leaves out the energy of that canting, which can exceed the whole anisotropy, and reverse its sign.", "The finest k-mesh has 5,400 points. The directions' energies are summed on it by tetrahedra, which have no smearing but converge more slowly with the k-mesh. The density, the spin and orbital moments and the elements' shares have a Gaussian smearing of 0.1 eV. The PAW data and the cutoff, of 627 eV, are the defaults of the DFT code."]}, "run_times": {"this_property": ["r²SCAN single point (16 atoms, 200 k-points, spin-polarised): 48 s on 16 vCPUs (Intel Xeon).", "NumPy and SciPy, dipolar sum over the spin density: 7 s on 16 vCPUs (Intel Xeon).", "r²SCAN single point with force-theorem magnetic anisotropy, continued from the converged state, 2 runs (16 atoms, 200 k-points, spin-polarised): 27 min (1,600-point k-mesh for the non-self-consistent bands) and 42 min (5,400-point k-mesh for the non-self-consistent bands) on 16 vCPUs (Intel Xeon).", "Together these used 19 vCPU-hours."]}}